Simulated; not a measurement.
{"material": "amorphous SiO₂/largely crystalline HfO₂ with an oxide layer of 75% Ba and 25% Po", "family": "dipole layers between amorphous silica and largely crystalline hafnia", "design": {"dopant": "Ba", "codopant": "Po", "share": 25}, "added_cations_1e14_per_cm2": {"Ba": 5.44, "Po": 1.81}, "method": "Learned potentials made this structure. NEP89 quenched the two films, and PET-MAD relaxed them, and then, with every mass set to 25 u, melted the middle of the stack at 5000 K, held it at 3200 K for 4.5 ps, cooled it to 1400 K in 9 ps and then to 100 K, and relaxed it. r²SCAN at 500 eV (PAW, Γ point, dipole correction) then relaxed it for up to 12 steps, towards 0.12 eV/Å. Atoms tagged 0 stayed where the potentials put them, and those tagged 2 moved as one body. The undoped stacks' and crystalline oxides' values were calculated beforehand in the DFT code, with the same PAW files. A threshold shift is the vacuum step of a blank, which is the same stack with a layer of HfO₂, less this stack's.", "check_against_measurements": "This method missed its check: for six elements, differences between mean shifts were 0.32 V off, where 0.25 was allowed and predicting no change gives 0.44. That supports a large change's direction, and not its size. The other quantities are unchecked. No measured shift was compared for Ba. No measured shift was compared for Po.", "limits": "There is no silicon channel, gate metal or fixed charge, and the layer was put at the interface by hand. The potentials have no explicit long-range electrostatics. PET-MAD's energies favour large dipoles more than r²SCAN's do, so it probably exaggerates differences between layers. The slab's free faces can set its gap. The melt's height is fixed by an assumed volume for each oxide, which the added thickness mostly repeats.", "note": "This is one small glass. Its step scatters from glass to glass by 0.6 to 1.2 V, depending on the layer, so only the mean of many is a prediction. A state's shares are as the DFT code divides it among the atoms, and another division would give other shares.", "zero_of_the_shifts": "The blank only adds HfO₂ to HfO₂, which should shift nothing, yet its vacuum step lies 0.26 ± 0.05 V from that of the stack with no layer, for an unknown cause. So the zero of these shifts is unsure by about that much, and those from the blank were mostly more negative than the measured ones.", "threshold_shift_of_all_cells_V": {"mean": -1.208, "standard_error": 0.083, "cells": 128, "mean_from_the_stack_with_no_layer": -0.944}, "r2SCAN": {"vacuum_step_hafnia_less_silica_eV": 0.228, "slab_gap_eV": 2.824, "highest_filled_state_shares": {"O": 0.92, "Si": 0.0, "Hf": 0.03, "Ba": 0.04, "Po": 0.0}, "lowest_empty_state_shares": {"O": 0.48, "Si": 0.03, "Hf": 0.03, "Ba": 0.01, "Po": 0.45}, "threshold_shift_V": -1.623, "largest_force_left_eV_per_angstrom": 0.076, "dopants": {"Ba": {"effective_coordination_number": 5.66, "oxygen_bond_angstrom": 2.705, "share_of_its_oxygens_on_Si": 0.59, "share_of_its_oxygens_on_Hf": 0.45}, "Po": {"effective_coordination_number": 4.27, "oxygen_bond_angstrom": 2.116, "share_of_its_oxygens_on_Si": 0.44, "share_of_its_oxygens_on_Hf": 0.44}}, "Si_O_Si_bridges": 42, "oxygens_on_one_Si": 12, "O_O_bonds": 0}, "structure_from_the_learned_potentials": {"cell_angstrom": [10.5, 10.5, 30.0], "elements": "O O Si O Si O O O O O Si Si O O O O O O O Si O O Si O O O O O Si O O O O Si O Si O Si O O Si O O O Si O O O Si O Si Si Si Si Si O O O O O O O O O Si Si Si Si O Si O Si O O O Hf O O O O O O O Hf Hf O O O O O Hf Hf O O O O O O Hf Hf O O Hf O Hf O O Hf Hf O Hf Hf O O Hf O Hf O O Hf O O O O O O Hf O Hf O O Hf O O O Hf O Hf Hf O O Hf Hf O O O Ba O Po O Ba Ba Po Ba Ba O O O O O O Ba", "tags": "111011001000011111000100110010101011101010011011010000000011000001111111212212121112222111212211112111111221122112221222212122221122111211222112111111111111111111", "positions_angstrom": [[2.027, 3.554, 12.075], [0.078, 4.202, 9.976], [1.32, 0.686, 9.452], [2.556, 7.418, 8.862], [8.944, 1.408, 12.528], [6.461, 3.739, 15.078], [2.048, 0.667, 8.035], [3.734, 3.728, 6.102], [1.359, 9.636, 9.985], [0.396, 8.59, 7.818], [4.088, 7.032, 8.512], [5.14, 9.681, 6.983], [4.251, 5.845, 7.425], [4.35, 2.414, 11.928], [9.096, 4.079, 14.585], [7.196, 4.296, 12.694], [0.171, 7.354, 10.078], [10.25, 8.043, 12.644], [7.866, 5.01, 7.713], [4.957, 4.532, 6.786], [5.914, 10.472, 8.185], [8.197, 10.476, 9.488], [1.022, 4.642, 8.676], [4.654, 8.32, 7.722], [8.74, 10.276, 12.541], [6.366, 8.869, 10.362], [7.579, 8.41, 8.014], [7.849, 2.363, 8.452], [7.732, 3.505, 14.073], [9.134, 9.117, 5.941], [7.766, 1.924, 13.561], [1.551, 3.405, 7.764], [7.168, 4.431, 10.067], [1.189, 8.236, 9.166], [4.699, 9.156, 16.108], [10.242, 6.852, 11.546], [4.545, 8.297, 12.191], [7.139, 3.821, 8.532], [0.944, 5.836, 12.015], [9.204, 5.132, 5.57], [1.329, 4.58, 11.048], [6.347, 9.361, 5.908], [3.873, 10.435, 6.31], [2.253, 5.007, 9.75], [4.121, 0.14, 16.003], [7.524, 7.031, 5.826], [6.394, 6.472, 11.762], [10.386, 1.842, 12.975], [2.306, 0.413, 6.452], [2.214, 1.577, 10.432], [7.704, 5.474, 6.164], [7.001, 9.549, 9.008], [0.225, 5.644, 5.957], [2.143, 3.384, 6.222], [7.676, 8.526, 6.388], [5.615, 3.677, 8.003], [6.231, 4.824, 5.758], [2.024, 1.841, 5.718], [4.834, 6.77, 9.889], [10.338, 1.328, 9.248], [0.423, 7.21, 5.501], [0.58, 5.734, 7.551], [1.295, 9.807, 5.786], [1.266, 4.502, 5.393], [0.193, 8.676, 6.226], [5.49, 7.657, 11.086], [7.445, 5.267, 11.424], [8.756, 1.481, 9.528], [8.875, 6.021, 11.482], [9.459, 9.195, 13.554], [0.217, 9.905, 14.366], [2.79, 2.069, 11.866], [9.174, 6.902, 22.772], [9.083, 0.091, 18.812], [7.425, 9.655, 24.546], [5.677, 8.366, 24.166], [4.064, 8.397, 20.299], [2.179, 4.382, 22.583], [2.11, 5.312, 18.427], [3.928, 1.972, 24.605], [5.736, 0.664, 19.24], [6.299, 8.503, 18.645], [8.398, 8.533, 14.516], [9.181, 3.123, 24.171], [0.426, 0.538, 23.072], [5.682, 4.374, 22.586], [0.43, 1.972, 24.599], [6.038, 5.771, 18.8], [0.421, 0.038, 20.829], [3.878, 0.341, 20.982], [9.175, 8.367, 24.165], [9.101, 9.484, 20.553], [3.922, 9.656, 24.54], [7.426, 7.214, 24.593], [3.962, 3.097, 20.735], [2.295, 0.168, 18.938], [3.894, 5.599, 20.845], [7.449, 5.586, 20.966], [7.426, 5.783, 23.066], [7.613, 1.585, 19.211], [7.544, 0.375, 20.969], [5.04, 3.259, 18.514], [5.729, 9.493, 20.408], [1.892, 2.673, 19.274], [2.329, 9.357, 20.444], [3.924, 7.216, 24.592], [3.926, 4.411, 24.538], [2.347, 4.36, 20.384], [0.494, 1.204, 18.794], [0.422, 9.657, 24.537], [3.925, 5.785, 23.066], [7.574, 7.009, 19.331], [8.85, 7.654, 17.806], [7.43, 1.97, 24.607], [3.927, 0.538, 23.078], [0.428, 4.413, 24.534], [5.419, 2.674, 16.594], [5.68, 9.625, 22.588], [2.177, 6.904, 22.768], [5.681, 3.12, 24.173], [2.179, 1.652, 22.784], [7.35, 8.339, 20.882], [5.676, 6.898, 22.776], [1.578, 8.003, 19.176], [2.174, 9.628, 22.582], [9.179, 4.377, 22.583], [2.179, 3.124, 24.168], [5.68, 1.649, 22.791], [3.845, 1.619, 19.34], [3.771, 3.718, 15.914], [9.177, 1.653, 22.786], [7.428, 0.535, 23.079], [0.469, 5.198, 20.77], [9.588, 2.53, 19.552], [9.64, 7.64, 20.192], [2.175, 8.368, 24.162], [0.392, 1.269, 16.837], [5.583, 4.436, 20.25], [0.426, 5.787, 23.061], [7.431, 4.411, 24.541], [9.17, 9.628, 22.586], [9.051, 4.257, 20.452], [0.121, 6.734, 18.652], [0.427, 7.217, 24.588], [2.897, 6.184, 15.393], [4.06, 1.184, 17.263], [4.475, 4.553, 13.506], [0.43, 6.314, 16.645], [1.093, 1.279, 14.77], [2.488, 0.983, 13.028], [4.07, 7.304, 17.958], [7.449, 9.752, 16.674], [1.899, 4.764, 16.407], [5.618, 0.335, 12.662], [8.524, 6.192, 15.758], [9.033, 5.332, 18.817], [5.165, 1.075, 15.117], [7.186, 1.895, 17.286], [2.599, 10.428, 15.422], [8.511, 1.976, 11.057], [7.228, 3.177, 20.336], [2.5, 8.282, 13.955]]}, "structure_after_r2SCAN": {"cell_angstrom": [10.5, 10.5, 30.0], "elements": "O O Si O Si O O O O O Si Si O O O O O O O Si O O Si O O O O O Si O O O O Si O Si O Si O O Si O O O Si O O O Si O Si Si Si Si Si O O O O O O O O O Si Si Si Si O Si O Si O O O Hf O O O O O O O Hf Hf O O O O O Hf Hf O O O O O O Hf Hf O O Hf O Hf O O Hf Hf O Hf Hf O O Hf O Hf O O Hf O O O O O O Hf O Hf O O Hf O O O Hf O Hf Hf O O Hf Hf O O O Ba O Po O Ba Ba Po Ba Ba O O O O O O Ba", "tags": "111011001000011111000100110010101011101010011011010000000011000001111111212212121112222111212211112111111221122112221222212122221122111211222112111111111111111111", "positions_angstrom": [[2.04, 3.532, 12.063], [0.072, 4.172, 9.959], [1.313, 0.691, 9.448], [2.556, 7.418, 8.862], [8.939, 1.362, 12.466], [6.519, 3.801, 14.964], [2.048, 0.667, 8.035], [3.734, 3.728, 6.102], [1.355, 9.641, 9.98], [0.396, 8.59, 7.818], [4.088, 7.032, 8.512], [5.14, 9.681, 6.983], [4.251, 5.845, 7.425], [4.382, 2.442, 11.813], [9.199, 3.968, 14.553], [7.329, 4.278, 12.637], [0.2, 7.32, 10.045], [10.301, 8.066, 12.569], [7.866, 5.01, 7.713], [4.957, 4.532, 6.786], [5.914, 10.472, 8.185], [8.22, 10.459, 9.438], [1.022, 4.642, 8.676], [4.654, 8.32, 7.722], [8.715, 10.234, 12.474], [6.385, 8.854, 10.35], [7.579, 8.41, 8.014], [7.849, 2.363, 8.452], [7.813, 3.472, 14.02], [9.134, 9.117, 5.941], [7.791, 1.887, 13.526], [1.551, 3.405, 7.764], [7.156, 4.436, 10.048], [1.189, 8.236, 9.166], [4.716, 9.194, 15.828], [10.257, 6.848, 11.515], [4.54, 8.282, 12.14], [7.139, 3.821, 8.532], [0.908, 5.793, 12.007], [9.204, 5.132, 5.57], [1.316, 4.542, 11.047], [6.347, 9.361, 5.908], [3.873, 10.435, 6.31], [2.242, 5.006, 9.753], [4.13, 0.181, 15.805], [7.524, 7.031, 5.826], [6.405, 6.452, 11.749], [10.406, 1.782, 12.819], [2.306, 0.413, 6.452], [2.21, 1.62, 10.373], [7.704, 5.474, 6.164], [7.001, 9.549, 9.008], [0.225, 5.644, 5.957], [2.143, 3.384, 6.222], [7.676, 8.526, 6.388], [5.615, 3.677, 8.003], [6.231, 4.824, 5.758], [2.024, 1.841, 5.718], [4.862, 6.756, 9.865], [10.332, 1.326, 9.228], [0.423, 7.21, 5.501], [0.58, 5.734, 7.551], [1.295, 9.807, 5.786], [1.266, 4.502, 5.393], [0.193, 8.676, 6.226], [5.509, 7.638, 11.07], [7.478, 5.271, 11.39], [8.751, 1.47, 9.509], [8.875, 6.068, 11.383], [9.441, 9.155, 13.49], [0.13, 9.919, 14.348], [2.831, 2.063, 11.806], [9.223, 6.974, 22.518], [9.126, 0.163, 18.57], [7.474, 9.727, 24.292], [5.726, 8.438, 23.912], [4.109, 8.482, 20.043], [2.228, 4.454, 22.328], [2.159, 5.361, 18.176], [3.978, 2.044, 24.35], [5.778, 0.762, 19.028], [6.336, 8.586, 18.403], [8.372, 8.418, 14.378], [9.23, 3.196, 23.916], [0.475, 0.61, 22.817], [5.732, 4.446, 22.331], [0.479, 2.044, 24.345], [6.113, 5.834, 18.522], [0.466, 0.118, 20.569], [3.913, 0.404, 20.735], [9.224, 8.439, 23.91], [9.144, 9.551, 20.313], [3.971, 9.728, 24.286], [7.475, 7.287, 24.338], [4.014, 3.173, 20.513], [2.327, 0.239, 18.7], [3.942, 5.681, 20.562], [7.491, 5.663, 20.706], [7.475, 5.855, 22.812], [7.658, 1.657, 18.974], [7.597, 0.446, 20.714], [5.048, 3.35, 18.283], [5.77, 9.577, 20.168], [1.924, 2.744, 19.062], [2.375, 9.426, 20.203], [3.973, 7.289, 24.338], [3.975, 4.484, 24.284], [2.396, 4.434, 20.15], [0.529, 1.278, 18.611], [0.471, 9.73, 24.282], [3.974, 5.858, 22.812], [7.618, 7.097, 19.095], [8.9, 7.751, 17.584], [7.48, 2.042, 24.353], [3.976, 0.61, 22.824], [0.477, 4.485, 24.279], [5.424, 2.715, 16.407], [5.729, 9.697, 22.333], [2.226, 6.977, 22.514], [5.73, 3.193, 23.918], [2.228, 1.725, 22.53], [7.396, 8.419, 20.638], [5.725, 6.971, 22.522], [1.639, 8.07, 18.928], [2.223, 9.7, 22.328], [9.228, 4.45, 22.328], [2.228, 3.196, 23.914], [5.729, 1.721, 22.536], [3.866, 1.69, 19.131], [3.762, 3.731, 15.687], [9.226, 1.725, 22.532], [7.477, 0.608, 22.825], [0.512, 5.288, 20.494], [9.627, 2.609, 19.328], [9.682, 7.705, 19.947], [2.224, 8.441, 23.907], [0.398, 1.394, 16.636], [5.633, 4.516, 20.005], [0.475, 5.86, 22.806], [7.48, 4.483, 24.286], [9.22, 9.7, 22.331], [9.093, 4.341, 20.205], [0.182, 6.803, 18.432], [0.476, 7.289, 24.334], [2.945, 6.202, 15.17], [4.12, 1.197, 17.081], [4.529, 4.613, 13.381], [0.463, 6.362, 16.409], [1.082, 1.271, 14.666], [2.548, 0.934, 12.914], [4.103, 7.343, 17.757], [7.51, 9.79, 16.468], [1.904, 4.827, 16.176], [5.607, 0.331, 12.559], [8.486, 6.082, 15.733], [9.076, 5.397, 18.548], [5.122, 1.141, 14.896], [7.212, 1.938, 17.045], [2.568, 10.464, 15.341], [8.445, 1.945, 11.02], [7.273, 3.264, 20.064], [2.492, 8.341, 13.875]]}, "run_times": ["melt and quench of 2 cells with the learned potential PET-MAD, 64 runs (162 atoms): 1,970 to 12,846 s each on 4 vCPUs (AMD EPYC, Intel Xeon).", "r²SCAN relaxation, 128 runs (162 atoms): 371 to 2,532 s each on 16 vCPUs (AMD EPYC, Intel Xeon).", "HSE06 single point, 4 runs (162 atoms): 584 to 1,464 s each on 16 vCPUs (AMD EPYC, Intel Xeon)."]}